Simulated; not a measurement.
{"conductor": "Pd2Si (Fe2P type)", "space_group": "P-62m (189)", "shape": "a free-standing wire along [2-1-10]", "atoms_in_the_bare_cut's_repeat": "Pd22Si11", "nominal_diameter_nm_at_r²SCAN's_lattice": 0.96, "series": ["The wires of Pd2Si (Fe2P type) along [2-1-10]"], "about": "The ballistic conductance counts the channels that are open along the current, with the atoms at rest. It's the most that this perfect periodic structure could pass, with ideal contacts, and isn't a resistivity: a real line conducts far less once it's longer than a mean free path, and roughness can scatter its surface's states most.", "method": "Plane-wave PAW DFT in VASP, in r²SCAN, PBEsol, RPBE and PBEsol+SOC, at 450 eV, with the datasets Si and Pd, about 11 Å of vacuum and no dipole correction. The structure is r²SCAN's, and in PBEsol and RPBE it's scaled evenly to that method's own bulk volume, without being relaxed again. PBEsol+SOC adds spin–orbit coupling to PBEsol's converged potential, without further self-consistency. The self-consistent run, which gives the work function, has a Gaussian smearing of 0.06 eV, and k-points that span 60 Å or more. In its fixed potential we took the bands and their slopes at 30 k-points in r²SCAN, on a mesh that is 3 times as fine near the Fermi level. Our own script then continued each level linearly across its cell of that mesh, found the chemical potential at 300 K, and averaged the number of open channels over the electrons' energies. The bulk's values are calculated likewise, along the same direction. The nominal diameter and cross-section are those of a cylinder that holds the conductor's atoms at the bulk's mean volume for an atom. The excess energy is at 0 K, over as much of the bulk crystal as its atoms make. 1 fΩ m² is 10⁻¹⁵ Ω m², and one quantum is 77.5 µS.", "structure_found_by": "Of the round cuts of about this diameter through the crystal, we took the one that breaks the fewest bonds for its girth and keeps near the formula, by a count of bonds and not by DFT. It keeps r²SCAN's bulk lattice along its axis, in the shortest repeat. PBEsol relaxed all its atoms, both as cut and from a shaken start with no symmetry. The shaken one ended no lower, to within 10 meV, so r²SCAN then relaxed the other. Longer repeats and other packings weren't searched, so it needn't be the lowest form, and a real wire might reconstruct or break up. r²SCAN's relaxation has 0.1 eV of smearing, and k-points that span 80 Å or more. With those it also tried a start with parallel moments and one with mixed signs. No moment of 0.1 μB stayed that lowers the cell by 3 meV, so the final runs start with no spin.", "tests": "Our sums gave free electrons' exact conductance within 1% in one, two and three dimensions, but they can miscount at a node or a small gap, usually upwards, unless the mesh there is very fine. Several metals' bulk conductances are within about 1% of those that a second code, our DFT code, gave by another method, and CoSi's and CuAl2's within 3%. A finer mesh moved most tested bulks' by at most about 1%. In six wires, of Cu, Ru, Mo, NiAl, CoSi and NbAs, a cutoff of 600 eV, 5 Å more vacuum or denser k-points in the self-consistent run moved r²SCAN's conductance by at most 1.3%, its excess energy by 0.2% and its work function by 0.09 eV (2%). Two other settings matter more. ", "lab_check": "The conductance hasn't been checked against measurements. The work functions missed our check, on 24 clean faces of ten elements, in films of 1.5 nm or more, against Derry, Kern and Worth's recommended values (as arXiv:1902.07811 quotes them). On average r²SCAN's were 0.28 eV (5.9%) off, PBEsol's 0.20 eV (4.2%) and RPBE's 0.41 eV (8.7%), mostly too low, where our mark was 5%. Their changes between faces were 38 to 43% off, against a mark of 35%, though about 89% had the right sign.", "doubts": ["Some of these results are doubtful; see the notes after them."], "results": {"r²SCAN": {"ballistic_conductance_along": {"[2-1-10]": {"in_quanta_of_2e2_over_h": 3.35, "per_area_of_the_cross_section_per_fOhm_m2": 0.36, "the_bulk's_per_fOhm_m2": 0.357, "over_the_bulk's": 1.01, "quanta_with_the_chemical_potential_shifted_by_eV": {"-0.2": 1.11, "-0.1": 2.98, "+0.1": 1.94, "+0.2": 1.97}, "conductivity_over_the_bulk's_if_all_states_had_one_lifetime": 0.382}}, "density_of_states_at_the_chemical_potential_per_eV_and_atom_of_the_conductor": 0.758, "the_bulk's_density_of_states": 0.192, "work_function_eV": 4.6, "excess_energy_eV_per_atom": 0.632, "excess_energy_per_nominal_surface_J_m2": 1.71}, "PBEsol": {"lengths_scaled_by": 0.9935, "ballistic_conductance_along": {"[2-1-10]": {"in_quanta_of_2e2_over_h": 3.36, "per_area_of_the_cross_section_per_fOhm_m2": 0.366, "the_bulk's_per_fOhm_m2": 0.353, "over_the_bulk's": 1.04, "quanta_with_the_chemical_potential_shifted_by_eV": {"-0.2": 1.13, "-0.1": 2.78, "+0.1": 1.68, "+0.2": 2.06}, "conductivity_over_the_bulk's_if_all_states_had_one_lifetime": 0.398}}, "density_of_states_at_the_chemical_potential_per_eV_and_atom_of_the_conductor": 0.832, "the_bulk's_density_of_states": 0.198, "work_function_eV": 4.68, "excess_energy_eV_per_atom": 0.687, "excess_energy_per_nominal_surface_J_m2": 1.89}, "RPBE": {"lengths_scaled_by": 1.0131, "ballistic_conductance_along": {"[2-1-10]": {"in_quanta_of_2e2_over_h": 3.5, "per_area_of_the_cross_section_per_fOhm_m2": 0.366, "the_bulk's_per_fOhm_m2": 0.359, "over_the_bulk's": 1.02, "quanta_with_the_chemical_potential_shifted_by_eV": {"-0.2": 1.16, "-0.1": 2.84, "+0.1": 1.54, "+0.2": 1.96}, "conductivity_over_the_bulk's_if_all_states_had_one_lifetime": 0.355}}, "density_of_states_at_the_chemical_potential_per_eV_and_atom_of_the_conductor": 0.865, "the_bulk's_density_of_states": 0.212, "work_function_eV": 4.46, "excess_energy_eV_per_atom": 0.496, "excess_energy_per_nominal_surface_J_m2": 1.31}, "PBEsol+SOC": {"lengths_scaled_by": 0.9935, "ballistic_conductance_along": {"[2-1-10]": {"in_quanta_of_2e2_over_h": 2.8, "per_area_of_the_cross_section_per_fOhm_m2": 0.304, "the_bulk's_per_fOhm_m2": 0.35, "over_the_bulk's": 0.871, "quanta_with_the_chemical_potential_shifted_by_eV": {"-0.2": 1.12, "-0.1": 2.39, "+0.1": 1.69, "+0.2": 1.81}, "conductivity_over_the_bulk's_if_all_states_had_one_lifetime": 0.274}}, "density_of_states_at_the_chemical_potential_per_eV_and_atom_of_the_conductor": 0.801, "the_bulk's_density_of_states": 0.199}}, "agreement_on_the_conductance_per_area": {"[2-1-10]": {"range_across_methods_as_percent_of_their_mean": 18, "it_is": "above the bulk's in some methods, and below it in others"}}, "inside_the_wire": {"about": "In r²SCAN. The shares of the conductance along [2-1-10] weigh each state by its projections on the atoms' spheres, which favour d orbitals.", "a_bond_joins_atoms_of_the_ideal_cut_within_A": 3.06, "percent_of_the_bulk's_bonds_lost": 26, "mean_change_in_a_bond's_length_percent": -1.6, "widest_distance_across_between_nuclei_A": 8.4, "percent_of_atoms_that_lost_a_bond": 73, "percent_of_the_conductance_on_those": 78}, "structure_in_r²SCAN": {"repeat_A": [[6.4791, 0.0, 0.0]], "currents'_directions": {"[2-1-10]": [1.0, 0.0, 0.0]}, "atoms_A": [["Pd", 4.768, 4.813, 9.05], ["Si", -0.101, 6.719, 9.05], ["Pd", 2.554, 6.599, 9.05], ["Pd", 0.755, 5.003, 10.456], ["Pd", 0.755, 5.003, 7.644], ["Si", 3.345, 4.764, 11.051], ["Si", 3.345, 4.764, 7.048], ["Si", -0.027, 3.012, 9.05], ["Pd", 2.461, 3.351, 9.05], ["Pd", 4.958, 6.609, 11.248], ["Pd", 4.958, 6.61, 6.852], ["Pd", 4.764, 8.418, 9.05], ["Pd", 5.376, 3.099, 11.313], ["Pd", 5.376, 3.1, 6.787], ["Pd", 0.704, 8.213, 10.742], ["Pd", 0.704, 8.214, 7.358], ["Si", 3.108, 8.192, 10.891], ["Si", 3.108, 8.192, 7.209], ["Pd", 2.189, 6.394, 12.348], ["Pd", 2.189, 6.395, 5.752], ["Si", 0.029, 5.154, 12.688], ["Si", 0.029, 5.154, 5.412], ["Pd", 4.553, 1.563, 9.05], ["Pd", 1.885, 3.482, 12.471], ["Pd", 1.885, 3.482, 5.629], ["Pd", 4.298, 4.773, 13.248], ["Pd", 4.298, 4.773, 4.852], ["Pd", 1.038, 1.488, 10.522], ["Pd", 1.038, 1.489, 7.578], ["Si", 3.267, 2.064, 11.03], ["Si", 3.266, 2.064, 7.07], ["Si", 0.119, 9.804, 9.05], ["Pd", 2.401, 9.672, 9.05]]}, "notes_on_the_results": {"doubts": ["An atom moved by 0.7 Å from the ideal cut, so this has partly rebuilt itself, and may no longer have the named faces or the crystal's packing.", "In PBEsol and RPBE the conductance changes by over half within 0.1 eV of the chemical potential, so a small error in the levels would move it much."]}, "run_times": ["r²SCAN relaxation of a bulk crystal, in VASP, 2 runs (9 atoms): 97 to 179 s each on 16 vCPUs (AMD EPYC, Intel Xeon).", "r²SCAN bands of a bulk crystal, in VASP (9 atoms): 724 s on 32 vCPUs (AMD EPYC).", "PBEsol relaxation of a bulk crystal, in VASP, 2 runs (9 atoms): 49 to 246 s each on 16 vCPUs (AMD EPYC).", "PBEsol bands of a bulk crystal, in VASP (9 atoms): 239 s on 32 vCPUs (AMD EPYC).", "RPBE relaxation of a bulk crystal, in VASP, 2 runs (9 atoms): 89 to 162 s each on 16 vCPUs (AMD EPYC).", "RPBE bands of a bulk crystal, in VASP (9 atoms): 246 s on 32 vCPUs (AMD EPYC).", "PBEsol bands with spin–orbit coupling of a bulk crystal, in VASP (9 atoms): 772 s on 32 vCPUs (AMD EPYC).", "PBEsol relaxation of a wire, in VASP, 2 runs (33 atoms): 1,954 to 1,998 s each on 32 vCPUs (AMD EPYC).", "r²SCAN relaxation of a wire, in VASP (33 atoms): 2,181 s on 32 vCPUs (AMD EPYC).", "r²SCAN single point of a wire, in VASP, 2 runs (33 atoms): 1,831 to 1,835 s each on 32 vCPUs (AMD EPYC).", "r²SCAN bands of a wire, in VASP (33 atoms): 1,352 s on 32 vCPUs (AMD EPYC).", "r²SCAN single point of a bulk crystal, in VASP (9 atoms): 444 s on 16 vCPUs (AMD EPYC).", "PBEsol bands of a wire, in VASP (33 atoms): 1,025 s on 32 vCPUs (AMD EPYC).", "PBEsol single point of a bulk crystal, in VASP (9 atoms): 140 s on 16 vCPUs (Intel Xeon).", "RPBE bands of a wire, in VASP (33 atoms): 1,142 s on 32 vCPUs (AMD EPYC).", "RPBE single point of a bulk crystal, in VASP (9 atoms): 158 s on 16 vCPUs (AMD EPYC).", "PBEsol bands with spin–orbit coupling of a wire, in VASP (33 atoms): 6,666 s on 32 vCPUs (Intel Xeon)."]}